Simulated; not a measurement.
{"formula": "LaIrBN", "space_group": "P4/nmm", "property": "relaxed structure and formation energy", "method": {"name": "r²SCAN", "program": "dft", "known_error": "On compounds other than oxides and halides in our tests, it missed measured formation enthalpies by 0.06 eV per atom and volumes by 1.6% on average. Its competing phases and elements may have used one too. Put on one zero, their energies agreed within 0.13 meV per atom in nine of ten, but about one magnetic run in fifty ended in another state."}, "notes": ["A learned potential took the relaxation's first steps, and DFT finished it. No distortion of lower symmetry was looked for, except any that an order of spins or orbitals brings, so the crystal may be unstable against one.", "The values with spin–orbit coupling rest on a further run, with no atom moved. All the others leave it out.", "The hull is built from a list of measured and predicted phases of these elements, in the same method. Most of those were relaxed by a learned potential and then loosely by DFT, which in a few left the potential's cell as it was.", "In our tests the cohesive energies of 22 transition metals missed by 0.4 eV per atom on average, and a compound carries its elements' errors in proportion.", "The states at the Fermi level are averaged over about 0.1 eV.", "Our list of phases has no other structure of this formula, so none was compared."], "values": {"formation_energy_eV_per_atom": -1.243, "energy_above_hull_meV_per_atom": 0, "cohesive_energy_eV_per_atom": 6.75, "band_gap_eV": 0.0, "states_at_fermi_level_per_eV_per_atom": 0.2, "unenhanced_sommerfeld_coefficient_mJ_per_K2_per_mol_of_atoms": 0.48, "density_g_per_cm3": 10.38, "volume_Å3_per_atom": 14.23, "magnetic_order": "none", "formation_energy_with_spin_orbit_eV_per_atom": -1.235, "band_gap_with_spin_orbit_eV": 0.0, "states_at_fermi_level_with_spin_orbit_per_eV_per_atom": 0.2, "dimensions_of_bonding": 3, "is_polar": false, "nearest_neighbours_Å": {"B–N": 1.49, "Ir–B": 2.22, "La–N": 2.5}, "neighbours": {"La": "5 N (1 at 2.50 and 4 at 2.74 Å), 5 B (4 at 3.08 and 1 at 3.58 Å), 4 Ir at 3.16 Å and 8 La (4 at 3.77 and 4 at 3.88 Å) [1 more B at 3.99 Å]", "Ir": "4 B at 2.22 Å, 4 Ir at 2.74 Å and 4 La at 3.16 Å [IrB₄ tetrahedron, angles 104 to 121°]", "B": "1 N at 1.49 Å and 4 Ir at 2.22 Å", "N": "1 B at 1.49 Å and 5 La (1 at 2.50 and 4 at 2.74 Å)"}, "lowest_mixture_of_other_formulas": [{"formula": "La3Ir2B2N3", "space_group": "I4/mmm", "share_of_atoms": 0.682, "formation_energy_eV_per_atom": -1.303, "structure_is_from": "Alexandria"}, {"formula": "La2Ir5B4", "space_group": "Fmmm", "share_of_atoms": 0.125, "formation_energy_eV_per_atom": -0.805, "structure_is_by_analogy": true}, {"formula": "La2Ir5B2", "space_group": "R-3m", "share_of_atoms": 0.102, "formation_energy_eV_per_atom": -0.771, "structure_is_by_analogy": true}, {"formula": "BN", "space_group": "P6_3/mmc", "share_of_atoms": 0.091, "formation_energy_eV_per_atom": -1.379, "structure_is_from": "the Materials Project"}], "energy_above_that_mixture_meV_per_atom": -50}, "structure": {"origin_choice": 2, "cell": {"a": 3.878, "c": 7.573}, "sites": [["La", "2c", 0.25, 0.25, 0.3292], ["Ir", "2a", 0.75, 0.25, 0], ["B", "2c", 0.25, 0.25, 0.8561], ["N", "2c", 0.25, 0.25, 0.6591]], "relaxed_in": "r²SCAN", "before_relaxation": {"source": "a calculated one from the Open Quantum Materials Database", "space_group": "P4/nmm", "origin_choice": 2, "cell": {"a": 3.881, "c": 7.588}, "sites": [["La", "2c", 0.25, 0.25, 0.3296], ["Ir", "2a", 0.75, 0.25, 0], ["B", "2c", 0.25, 0.25, 0.8538], ["N", "2c", 0.25, 0.25, 0.6575]]}}, "notes_on_the_results": {"notes": ["Through its 5 N, La shares edges with 8 La, and corners with 4 La (La–N–La 176°). That count leaves out Ir and B.", "The formation energy is relative to double hcp La, fcc Ir, α-rhombohedral B and N₂ molecules.", "The relaxed crystal is itself among the listed phases, one from OQMD.", "No lower state came from starting with parallel spins.", "Its electrons could fill whole bands, but these overlap the next by at least 1.04 eV."]}, "run_times": {"relaxation_and_ground_state": ["The learned potential PET-MAD, first guess at the structure, which DFT may not use (8 atoms): 13 s on 4 vCPUs (AMD EPYC).", "r²SCAN single point, 5 runs (8 atoms): from 8 s (294 k-points, light settings) to 15 s (810 k-points) on 4 vCPUs (AMD EPYC), summing to 58 s.", "r²SCAN relaxation (8 atoms, 384 k-points, 6 steps): 22 s on 4 vCPUs (AMD EPYC).", "r²SCAN relaxation (8 atoms, 810 k-points, 5 steps): 11 s on 16 vCPUs (AMD EPYC).", "r²SCAN single point with band energies (8 atoms, 384 k-points, bands at 175 k-points): 15 s on 4 vCPUs (AMD EPYC).", "r²SCAN single point with density of states (8 atoms, 216 k-points, 1,728-point k-mesh for the density of states): 14 s on 4 vCPUs (AMD EPYC).", "r²SCAN+SOC single point with density of states (8 atoms, 216 k-points, 1,728-point k-mesh for the density of states): 12 s on 16 vCPUs (AMD EPYC).", "Together these used 14 vCPU-minutes."]}}